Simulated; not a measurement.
{"formula": "SrGd2O4", "space_group": "Fd-3m", "property": "Mössbauer parameters", "of": {"nucleus": "155Gd"}, "method": {"name": "r²SCAN", "program": "dft", "known_error": "In our tests its isomer shifts missed 17 measured ones by 0.02 mm/s on average, of a range of 0.7."}, "notes": ["The parameters are for atoms at rest. Velocities are for the γ ray of 86.5 keV. The coupling is eQVzz, for the ground level's tabulated quadrupole moment Q of +1270 mb (Stone, IAEA, INDC(NDS)-0833, 2021).", "The isomer shift is against a source in SmPd₃, from the density at the nucleus by a straight line that is fitted to the measured shifts of 17 sites. Thirteen of those sites are in closely related silicides, and none is in an oxide. In our tests on three metals, Vzz was 0.4 to 1.6 times the measured one.", "Spin–orbit coupling is left out, which can move the gradients at and beside Gd. In our tests it moved some heavy elements' by next to nothing, and Bi's in Bi₂Se₃ by over half.", "The gradients are those of the magnetic state, whose order, uneven filling of the orbitals or slight distortion can give a site a gradient or an asymmetry that the structure's symmetry forbids.", "The remaining notes are on the crystal's structure and ground state.", "The gap in r²SCAN is typically 20 to 30% too narrow, by our tests.", "r²SCAN can choose the wrong magnetic order, or give one to a crystal that really has none."], "values": {"sites": {"Gd": {"isomer_shift_mm_per_s": 0.5, "quadrupole_coupling_mm_per_s": -7.47, "Vzz_1e21_V_per_m2": -17.0, "asymmetry": 0.0, "Vzz_axis": "along ⟨111⟩"}}}, "structure": {"origin_choice": 2, "cell": {"a": 9.913}, "sites": [["Sr", "8a", 0.125, 0.125, 0.125], ["Gd", "16d", 0.5, 0.5, 0.5], ["O", "32e", 0.2661, 0.2661, 0.2661]], "relaxed_in": "r²SCAN", "starting_structure": "a guess, made by putting other elements into a known structure and scaling its cell"}, "ground_state": {"method": "r²SCAN", "program": "dft", "energy_above_hull_meV_per_atom": 26, "magnetic_order": "antiferromagnetic"}, "notes_on_the_results": {"notes": ["No hyperfine field is given, since in our tests at Eu and Gd its contact part was 3 to 8 times the whole measured field.", "The remaining notes are on the crystal's structure and ground state.", "The crystal lies 26 meV per atom above another structure of this formula, a measured one (COD 1532402) in space group Pnma."]}, "run_times": {"this_property": ["r²SCAN single point with electric field gradients (14 atoms, 6×6×6 k-mesh, spin-polarised): 20 s on 16 vCPUs (AMD EPYC)."]}}